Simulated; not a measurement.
{"formula": "Sr2V(BO3)2", "space_group": "R-3m", "property": "magnetic ordering temperature, exchange couplings and magnons", "method": {"name": "r²SCAN+U (U = 1 eV on V) fit to collinear orders' energies, with a classical Monte Carlo", "program": "The DFT code and UppASD 6.0.2", "known_error": "On oxides and fluorides with a U it was mostly too low, and came within a quarter of the measured ordering temperature for 7 of 9 in our first test but only 1 of 11 in a second, where it gave 0.1 to 2 times the measured one, and it was far too high for a ferromagnetic iodide."}, "notes": ["These values belong to the calculated collinear order, which may well not be the real one, and another order would have others.", "The couplings are from the energies of collinear orders, with the relaxed crystal held. 6 runs were made, in cells of up to 22 atoms. The k-meshes have 36 to 49 points.", "They are fitted to E = −Σ J e·e over pairs of unit vectors, so a positive J favours parallel spins. There are 3 couplings, out to 8.1 Å, which take in those of longer bonds. They have as many terms as there are energies, so nothing tests the fit.", "The model leaves out anisotropy, which can hold a collinear order against a small gain.", "The Curie–Weiss temperature is much rougher than an ordering temperature, and can have the wrong sign where couplings compete.", "A coupling's neighbours are the number of such pairs that an atom of its first site has, on average.", "With the same couplings, quantum spins S would have mean-field and Curie–Weiss temperatures (S + 1)/S times as large as these classical ones.", "With a U the couplings and magnons may still be too strong. Classical spins order too low, which can hide that in the temperature.", "The remaining notes are on the crystal's structure and ground state.", "In our tests on oxides, the gap in r²SCAN with a U missed measured ones by 0.5 eV on average, and was about as often too wide as too narrow.", "r²SCAN+U can choose the wrong magnetic order, or give one to a crystal that really has none."], "caution": "Some of these results are doubtful; see the notes after them.", "structure": {"cell": {"a": 5.206, "c": 16.4}, "sites": [["Sr", "6c", 0, 0, 0.219], ["V", "3a", 0, 0, 0], ["B", "6c", 0, 0, 0.4166], ["O", "18h", 0.1528, 0.8472, 0.5825]], "relaxed_in": "r²SCAN+U (U = 1 eV on V)", "starting_structure": "a calculated one from the Alexandria database"}, "values": {"neel_temperature_K": null, "mean_field_temperature_K": null, "curie_weiss_temperature_K": -20, "model_keeps_the_order": false, "magnon_bandwidth_meV": null, "mean_spins_with_what_they_induce_μB": {"V": 3.0}, "chief_couplings": [{"pair": "V–V", "distance_Å": 5.21, "neighbours": 6, "spins": "67% opposed", "J_meV": -0.58}, {"pair": "V–V", "distance_Å": 6.24, "neighbours": 6, "spins": "67% opposed", "J_meV": -0.27}, {"pair": "V–V", "distance_Å": 8.13, "neighbours": 6, "spins": "parallel", "J_meV": 0.0}]}, "ground_state": {"method": "r²SCAN+U", "program": "dft", "energy_above_hull_meV_per_atom": 12, "magnetic_order": "antiferromagnetic"}, "notes_on_the_results": {"notes": ["All of one atom's couplings add up to: V +1.71 meV. In such a sum each counts as positive where it favours this order. In the model, parallel spins lie 3.4 meV per spin above this order, with the structure held.", "Cooled in UppASD, the model ends in a spiral or canted state, 0.08 meV per spin below this order. That gain is 8.2% of the cooled state's energy. In that state the V–V pairs at 5.21 Å that are parallel in this order have a mean cosine of −0.50, and the V–V pairs at 5.21 Å that are opposed in this order have a mean cosine of −0.46.", "In a classical Monte Carlo (UppASD) the cooled state orders at 2.8 K, against 7.2 K in mean field. Since that state isn't the collinear order that was calculated, neither of its temperatures is given as a value. In one direction the order has next to no stiffness, so the Monte Carlo's figure depends much on the shape of the sample that was simulated, and isn't given as a value.", "The remaining notes are on the crystal's structure and ground state.", "The lowest calculated mixture of competing phases rests on the fitted energy of V, with which that metal's compounds are usually off by 0.1 eV for each of its atoms, and seldom by over 0.3. Alloys and other metal-rich compounds of V are left out in r²SCAN+U, and one of them might lower the mixture."]}, "run_times": {"this_property": ["r²SCAN+U single point, 6 runs (22 atoms, spin-polarised): from 15 s (49 k-points) to 21 s (36 k-points) on 4 vCPUs (AMD EPYC), summing to 1.8 min.", "UppASD, classical Heisenberg Monte Carlo temperature scan with the model's ground state (2 spins and 18 couplings per cell, supercells of some thousands of spins): 59 s on 16 vCPUs (AMD EPYC).", "Together these used 23 vCPU-minutes."]}}